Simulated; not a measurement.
{"formula": "Y6ScAl2", "space_group": "C2/m", "property": "Bader charges", "method": {"name": "r²SCAN, with Bader's analysis of an all-electron density by linearised augmented plane waves (LAPW), on the structure that was relaxed by PAW", "program": "The DFT code, after a first analysis in the DFT code", "known_error": "LAPW is used since a first analysis by PAW showed a very flat density between the atoms. There a small change of the density can create, remove or multiply the electrons outside the atoms, and the DFT code warns that even a small error or strain can change an atom's charge by over 1 e. We give no figure for LAPW's own error, and these values are for one functional, one volume and one k-mesh, and for its default basis. A larger basis can still change or remove a faint maximum."}, "notes": ["Sites are numbered by element in the order of the structure's list, and are given only where an element's atoms differ by 0.05 e or more.", "A Bader charge is not an oxidation state: in a salt it's usually smaller, and in an alloy it also counts how the atoms share the space.", "Our own script averages the atoms' charges, and gives any maximum of the density on a bond between two like atoms of a non-metal or metalloid to those atoms.", "Electrons between the atoms, as in an electride, count as an atom's unless the density has a maximum there."], "caution": "The crystal's structure or ground state is in some doubt; see the notes after the results.", "values": {"mean_charges_e": {"Y": 0.53, "Sc": 1.0, "Al": -2.1}, "charges_of_unlike_sites_e": {"Y1": 0.55, "Y2": 0.5, "Y3": 0.56}, "mean_basin_volumes_Å3": {"Y": 26.8, "Sc": 17.5, "Al": 36.9}}, "structure": {"cell": {"a": 12.497, "b": 3.626, "c": 11.691, "beta": 107.87}, "sites": [["Y", "4i", 0.0296, 0, 0.3293], ["Y", "4i", 0.3103, 0, 0.4021], ["Y", "4i", 0.3224, 0, 0.119], ["Sc", "2a", 0, 0, 0], ["Al", "4i", 0.3549, 0, 0.8165]], "relaxed_in": "r²SCAN", "starting_structure": "a calculated one from the Alexandria database"}, "ground_state": {"method": "r²SCAN", "program": "dft", "energy_above_hull_meV_per_atom": 58, "magnetic_order": "antiferromagnetic", "kind_of_order_is_decided_in_this_method": false}, "notes_on_the_results": {"notes": ["LAPW finds no maxima of the density that belong to no atom, but a small change of the density could create some.", "A run by PAW on the same build, with a cutoff of 700 eV, has no electrons outside the atoms, and the same charges within 0.01 e.", "The LAPW run was spin-polarised, and its cell of 18 atoms ended with an absolute magnetisation of 5.79 μB, for the first analysis's 5.76. Its warning lost_moment compares with the moments that it began with.", "The remaining notes are on the crystal's structure and ground state.", "The magnetic order is undecided, since the lowest states are too close to rank with confidence. DFT often gives a metal weak moments that the real one lacks, so this one's may not be real."]}, "run_times": {"this_property": ["r²SCAN single point with Bader charges (18 atoms, 216 k-points, spin-polarised): 9.2 min on 16 vCPUs (AMD EPYC).", "r²SCAN all-electron LAPW single point with Bader charges (18 atoms, 216 k-points, spin-polarised): 8.8 min on 16 vCPUs (Intel Xeon).", "r²SCAN single point with Bader charges (18 atoms, 216 k-points, spin-polarised, 700 eV cutoff): 2.2 min on 16 vCPUs (Intel Xeon).", "Together these used 5.4 vCPU-hours."]}}